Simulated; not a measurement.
{"material": "amorphous TiO₂ on GaN", "family": "amorphous insulators on GaN and silicon carbide", "design": {"channel": "GaN", "host": "Ti", "guest": null, "share": 0.4, "nitrogen": 0}, "what": "one periodic stack of amorphous TiO₂ and GaN(0001), with two interfaces", "formula": "Ga120Ti36H18N120O81", "method": "Quenched from the melt with the learned potential PET-MAD, and partly relaxed in r²SCAN with the channel's inner planes held. The barriers use this stack's line-up, HSE06 edges for the channel, and dielectric-dependent PBE0 edges for the vibrating glass. The channel is two mirrored halves, whose backs are capped with hydrogen and face each other across a gap.", "check_against_measurements": {"summary": "Barriers for holes were compared with 18 photoemission values from three groups, mostly of simple oxides on GaN. A change of insulator within one group's values was 0.63 eV off, against 1.03 eV for predicting no change, but among the metal oxides alone it was hardly better than predicting no change. Barriers for electrons failed the same check (1.6 eV off, no better than no change), and oxynitrides, the interface's own dipole and the other properties are unchecked.", "properties": {"barrier for holes": {"bar": "missed, with an error in a change of 0.63 eV, where 0.5 was allowed and predicting no change gives 1.03", "least_change_taken_as_resolved": "0.65 eV"}}, "failed": {"barrier for electrons": "an error in a change of 1.63 eV, against a bar of 0.50 and 1.60 for predicting no change"}}, "caveats": ["The hybrid's gaps of these glasses can miss those of real films by about 2 eV either way. Silica's is 9.9 eV against a measured 8.9 (Afanas'ev and Stesmans, 2000), and MgO's barriers on GaN are 2.3 eV for holes and 0.1 for electrons, against a measured 1.2 and 2.8 (Supardan and colleagues, 2019)."], "caution": "Some of these results are doubtful; see the notes after them.", "against_photoemission": "In this design's mean, the insulator's conduction edge over the channel's valence edge is 0.48 eV above one group's measured value, and the barrier for holes is 0.53 eV above one group's measured value.", "quench_ps": 14.1, "barriers_ev": {"electrons": 0.375, "holes": 1.132}, "r2scan_gap_at_one_k_point_ev": 1.9, "largest_force_left_ev_angstrom": 0.1, "structure_from_learned_potential": {"lattice_angstrom": [[9.567, 5.524, 0.0], [-9.567, 5.524, 0.0], [0.0, 0.0, 45.79]], "sites_fractional": [["Ga", 0.9947, 0.5008, 0.6117], ["Ga", 0.1707, 0.8345, 0.6157], ["Ga", 0.9981, 0.0011, 0.6114], ["Ga", 0.1662, 0.3373, 0.6139], ["Ga", 0.3296, 0.6735, 0.6145], ["Ga", 0.3289, 0.1685, 0.612], ["Ga", 0.4965, 0.5028, 0.6122], ["Ga", 0.6677, 0.8378, 0.6126], ["Ga", 0.4908, 0.9937, 0.6157], ["Ga", 0.6579, 0.332, 0.6116], ["Ga", 0.8315, 0.6703, 0.6126], ["Ga", 0.8303, 0.1688, 0.6122], ["N", 0.1596, 0.6644, 0.5984], ["N", 0.3312, 0.0051, 0.5989], ["N", 0.1627, 0.1702, 0.5988], ["N", 0.3303, 0.5035, 0.5993], ["N", 0.502, 0.8341, 0.5988], ["N", 0.4952, 0.3356, 0.5978], ["N", 0.6642, 0.6691, 0.5991], ["N", 0.834, 0.0042, 0.5982], ["N", 0.662, 0.166, 0.5992], ["N", 0.8263, 0.5001, 0.5992], ["N", 0.0016, 0.8358, 0.599], ["N", 0.9985, 0.3348, 0.5994], ["Ga", 0.1665, 0.6671, 0.5564], ["Ga", 0.3332, 0.0002, 0.5568], ["Ga", 0.1664, 0.1674, 0.5561], ["Ga", 0.3327, 0.5008, 0.5567], ["Ga", 0.5001, 0.8336, 0.5566], ["Ga", 0.4992, 0.3334, 0.5557], ["Ga", 0.6663, 0.6672, 0.5563], ["Ga", 0.8333, 0.0004, 0.5558], ["Ga", 0.6652, 0.1656, 0.5566], ["Ga", 0.8324, 0.5001, 0.5562], ["Ga", 0.0014, 0.8337, 0.5565], ["Ga", 0.0003, 0.3335, 0.5564], ["N", 0.0, 0.5, 0.542], ["N", 0.1667, 0.8333, 0.542], ["N", 0.0, 0.0, 0.542], ["N", 0.1667, 0.3333, 0.542], ["N", 0.3333, 0.6667, 0.542], ["N", 0.3333, 0.1667, 0.542], ["N", 0.5, 0.5, 0.542], ["N", 0.6667, 0.8333, 0.542], ["N", 0.5, 0.0, 0.542], ["N", 0.6667, 0.3333, 0.542], ["N", 0.8333, 0.6667, 0.542], ["N", 0.8333, 0.1667, 0.542], ["Ga", 0.0, 0.5, 0.4993], ["Ga", 0.1667, 0.8333, 0.4993], ["Ga", 0.0, 0.0, 0.4993], ["Ga", 0.1667, 0.3333, 0.4993], ["Ga", 0.3333, 0.6667, 0.4993], ["Ga", 0.3333, 0.1667, 0.4993], ["Ga", 0.5, 0.5, 0.4993], ["Ga", 0.6667, 0.8333, 0.4993], ["Ga", 0.5, 0.0, 0.4993], ["Ga", 0.6667, 0.3333, 0.4993], ["Ga", 0.8333, 0.6667, 0.4993], ["Ga", 0.8333, 0.1667, 0.4993], ["N", 0.1667, 0.6667, 0.4853], ["N", 0.3333, 1.0, 0.4853], ["N", 0.1667, 0.1667, 0.4853], ["N", 0.3333, 0.5, 0.4853], ["N", 0.5, 0.8333, 0.4853], ["N", 0.5, 0.3333, 0.4853], ["N", 0.6667, 0.6667, 0.4853], ["N", 0.8333, 1.0, 0.4853], ["N", 0.6667, 0.1667, 0.4853], ["N", 0.8333, 0.5, 0.4853], ["N", 0.0, 0.8333, 0.4853], ["N", 1.0, 0.3333, 0.4853], ["Ga", 0.1667, 0.6667, 0.4426], ["Ga", 0.3333, 1.0, 0.4426], ["Ga", 0.1667, 0.1667, 0.4426], ["Ga", 0.3333, 0.5, 0.4426], ["Ga", 0.5, 0.8333, 0.4426], ["Ga", 0.5, 0.3333, 0.4426], ["Ga", 0.6667, 0.6667, 0.4426], ["Ga", 0.8333, 1.0, 0.4426], ["Ga", 0.6667, 0.1667, 0.4426], ["Ga", 0.8333, 0.5, 0.4426], ["Ga", 0.0, 0.8333, 0.4426], ["Ga", 1.0, 0.3333, 0.4426], ["N", 0.0, 0.5, 0.4286], ["N", 0.1667, 0.8333, 0.4286], ["N", 0.0, 0.0, 0.4286], ["N", 0.1667, 0.3333, 0.4286], ["N", 0.3333, 0.6667, 0.4286], ["N", 0.3333, 0.1667, 0.4286], ["N", 0.5, 0.5, 0.4286], ["N", 0.6667, 0.8333, 0.4286], ["N", 0.5, 0.0, 0.4286], ["N", 0.6667, 0.3333, 0.4286], ["N", 0.8333, 0.6667, 0.4286], ["N", 0.8333, 0.1667, 0.4286], ["Ga", 0.0, 0.5, 0.3859], ["Ga", 0.1667, 0.8333, 0.3859], ["Ga", 0.0, 0.0, 0.3859], ["Ga", 0.1667, 0.3333, 0.3859], ["Ga", 0.3333, 0.6667, 0.3859], ["Ga", 0.3333, 0.1667, 0.3859], ["Ga", 0.5, 0.5, 0.3859], ["Ga", 0.6667, 0.8333, 0.3859], ["Ga", 0.5, 0.0, 0.3859], ["Ga", 0.6667, 0.3333, 0.3859], ["Ga", 0.8333, 0.6667, 0.3859], ["Ga", 0.8333, 0.1667, 0.3859], ["N", 0.1667, 0.6667, 0.3719], ["N", 0.3333, 1.0, 0.3719], ["N", 0.1667, 0.1667, 0.3719], ["N", 0.3333, 0.5, 0.3719], ["N", 0.5, 0.8333, 0.3719], ["N", 0.5, 0.3333, 0.3719], ["N", 0.6667, 0.6667, 0.3719], ["N", 0.8333, 1.0, 0.3719], ["N", 0.6667, 0.1667, 0.3719], ["N", 0.8333, 0.5, 0.3719], ["N", 0.0, 0.8333, 0.3719], ["N", 1.0, 0.3333, 0.3719], ["H", 0.3333, 1.0, 0.3496], ["H", 0.1667, 0.1667, 0.3496], ["H", 0.3333, 0.5, 0.3496], ["H", 0.5, 0.8333, 0.3496], ["H", 0.6667, 0.6667, 0.3496], ["H", 0.6667, 0.1667, 0.3496], ["H", 0.8333, 0.5, 0.3496], ["H", 0.0, 0.8333, 0.3496], ["H", 1.0, 0.3333, 0.3496], ["Ga", 0.0031, 0.5008, 0.0009], ["Ga", 0.1632, 0.8323, 0.0004], ["Ga", 0.0004, 0.0004, 0.998], ["Ga", 0.1683, 0.3333, 0.0012], ["Ga", 0.3344, 0.6682, 0.9985], ["Ga", 0.3337, 0.1694, 0.0013], ["Ga", 0.5038, 0.5002, 0.9996], ["Ga", 0.6663, 0.8339, 0.0013], ["Ga", 0.4985, 0.9987, 0.001], ["Ga", 0.6666, 0.3316, 0.0025], ["Ga", 0.8323, 0.6661, 0.0012], ["Ga", 0.8327, 0.1653, 0.0022], ["N", 0.1699, 0.6681, 0.0142], ["N", 0.3311, 0.9995, 0.0134], ["N", 0.1639, 0.1656, 0.0144], ["N", 0.337, 0.5027, 0.0133], ["N", 0.4976, 0.832, 0.0144], ["N", 0.5018, 0.3342, 0.0153], ["N", 0.6667, 0.6674, 0.0143], ["N", 0.8342, 0.9993, 0.014], ["N", 0.6645, 0.1646, 0.0153], ["N", 0.8351, 0.4985, 0.0147], ["N", 0.9975, 0.8346, 0.0143], ["N", 0.0007, 0.3333, 0.0142], ["Ga", 0.1679, 0.6672, 0.0566], ["Ga", 0.333, 0.9998, 0.0565], ["Ga", 0.1656, 0.166, 0.0567], ["Ga", 0.3345, 0.5011, 0.0562], ["Ga", 0.4991, 0.8327, 0.0568], ["Ga", 0.5002, 0.3338, 0.0572], ["Ga", 0.6666, 0.6664, 0.0568], ["Ga", 0.8341, 0.9995, 0.0566], ["Ga", 0.6661, 0.1662, 0.0574], ["Ga", 0.8339, 0.5, 0.0571], ["Ga", 0.9997, 0.8341, 0.0566], ["Ga", 0.0004, 0.3337, 0.0569], ["N", 0.0, 0.5, 0.0707], ["N", 0.1667, 0.8333, 0.0707], ["N", 0.0, 0.0, 0.0707], ["N", 0.1667, 0.3333, 0.0707], ["N", 0.3333, 0.6667, 0.0707], ["N", 0.3333, 0.1667, 0.0707], ["N", 0.5, 0.5, 0.0707], ["N", 0.6667, 0.8333, 0.0707], ["N", 0.5, 0.0, 0.0707], ["N", 0.6667, 0.3333, 0.0707], ["N", 0.8333, 0.6667, 0.0707], ["N", 0.8333, 0.1667, 0.0707], ["Ga", 0.0, 0.5, 0.1134], ["Ga", 0.1667, 0.8333, 0.1134], ["Ga", 0.0, 0.0, 0.1134], ["Ga", 0.1667, 0.3333, 0.1134], ["Ga", 0.3333, 0.6667, 0.1134], ["Ga", 0.3333, 0.1667, 0.1134], ["Ga", 0.5, 0.5, 0.1134], ["Ga", 0.6667, 0.8333, 0.1134], ["Ga", 0.5, 0.0, 0.1134], ["Ga", 0.6667, 0.3333, 0.1134], ["Ga", 0.8333, 0.6667, 0.1134], ["Ga", 0.8333, 0.1667, 0.1134], ["N", 0.1667, 0.6667, 0.1274], ["N", 0.3333, 1.0, 0.1274], ["N", 0.1667, 0.1667, 0.1274], ["N", 0.3333, 0.5, 0.1274], ["N", 0.5, 0.8333, 0.1274], ["N", 0.5, 0.3333, 0.1274], ["N", 0.6667, 0.6667, 0.1274], ["N", 0.8333, 1.0, 0.1274], ["N", 0.6667, 0.1667, 0.1274], ["N", 0.8333, 0.5, 0.1274], ["N", 0.0, 0.8333, 0.1274], ["N", 1.0, 0.3333, 0.1274], ["Ga", 0.1667, 0.6667, 0.1702], ["Ga", 0.3333, 1.0, 0.1702], ["Ga", 0.1667, 0.1667, 0.1702], ["Ga", 0.3333, 0.5, 0.1702], ["Ga", 0.5, 0.8333, 0.1702], ["Ga", 0.5, 0.3333, 0.1702], ["Ga", 0.6667, 0.6667, 0.1702], ["Ga", 0.8333, 1.0, 0.1702], ["Ga", 0.6667, 0.1667, 0.1702], ["Ga", 0.8333, 0.5, 0.1702], ["Ga", 0.0, 0.8333, 0.1702], ["Ga", 1.0, 0.3333, 0.1702], ["N", 0.0, 0.5, 0.1841], ["N", 0.1667, 0.8333, 0.1841], ["N", 0.0, 0.0, 0.1841], ["N", 0.1667, 0.3333, 0.1841], ["N", 0.3333, 0.6667, 0.1841], ["N", 0.3333, 0.1667, 0.1841], ["N", 0.5, 0.5, 0.1841], ["N", 0.6667, 0.8333, 0.1841], ["N", 0.5, 0.0, 0.1841], ["N", 0.6667, 0.3333, 0.1841], ["N", 0.8333, 0.6667, 0.1841], ["N", 0.8333, 0.1667, 0.1841], ["Ga", 0.0, 0.5, 0.2269], ["Ga", 0.1667, 0.8333, 0.2269], ["Ga", 0.0, 0.0, 0.2269], ["Ga", 0.1667, 0.3333, 0.2269], ["Ga", 0.3333, 0.6667, 0.2269], ["Ga", 0.3333, 0.1667, 0.2269], ["Ga", 0.5, 0.5, 0.2269], ["Ga", 0.6667, 0.8333, 0.2269], ["Ga", 0.5, 0.0, 0.2269], ["Ga", 0.6667, 0.3333, 0.2269], ["Ga", 0.8333, 0.6667, 0.2269], ["Ga", 0.8333, 0.1667, 0.2269], ["N", 0.1667, 0.6667, 0.2409], ["N", 0.3333, 1.0, 0.2409], ["N", 0.1667, 0.1667, 0.2409], ["N", 0.3333, 0.5, 0.2409], ["N", 0.5, 0.8333, 0.2409], ["N", 0.5, 0.3333, 0.2409], ["N", 0.6667, 0.6667, 0.2409], ["N", 0.8333, 1.0, 0.2409], ["N", 0.6667, 0.1667, 0.2409], ["N", 0.8333, 0.5, 0.2409], ["N", 0.0, 0.8333, 0.2409], ["N", 1.0, 0.3333, 0.2409], ["H", 0.3333, 1.0, 0.2631], ["H", 0.1667, 0.1667, 0.2631], ["H", 0.3333, 0.5, 0.2631], ["H", 0.5, 0.8333, 0.2631], ["H", 0.6667, 0.6667, 0.2631], ["H", 0.6667, 0.1667, 0.2631], ["H", 0.8333, 0.5, 0.2631], ["H", 0.0, 0.8333, 0.2631], ["H", 1.0, 0.3333, 0.2631], ["O", 0.1168, 0.8246, 0.6563], ["O", 0.3483, 0.0415, 0.8024], ["Ti", 0.6812, 0.1922, 0.6729], ["O", 0.5509, 0.5279, 0.8653], ["Ti", 0.5193, 0.8318, 0.9385], ["O", 0.3195, 0.1631, 0.7507], ["O", 0.3415, 0.5099, 0.7094], ["Ti", 0.334, 0.439, 0.8008], ["O", 0.8345, 0.7036, 0.6522], ["O", 0.6234, 0.0066, 0.9136], ["Ti", 0.3505, 0.317, 0.9342], ["O", 0.5467, 0.5896, 0.7457], ["O", 0.1222, 0.9962, 0.7008], ["O", 0.2981, 0.268, 0.8144], ["Ti", 0.0845, 0.7853, 0.8774], ["O", 0.5283, 0.5311, 0.8051], ["O", 0.5529, 0.2933, 0.8204], ["O", 0.7899, 0.3921, 0.698], ["O", 0.9055, 0.0658, 0.8996], ["Ti", 0.2499, 0.6792, 0.8352], ["Ti", 0.9558, 0.7017, 0.7433], ["O", 0.7716, 0.1718, 0.8535], ["O", 0.81, 0.1672, 0.9624], ["O", 0.7876, 0.2645, 0.9084], ["Ti", 0.3958, 0.2144, 0.7911], ["O", 0.6043, 0.8568, 0.744], ["Ti", 0.2405, 1.0, 0.7284], ["O", 0.6409, 0.8276, 0.9615], ["O", 0.9538, 0.6898, 0.7038], ["Ti", 0.9336, 0.2445, 0.7339], ["O", 0.949, 0.7134, 0.8516], ["O", 0.8221, 0.6282, 0.9617], ["O", 0.1727, 0.6395, 0.6951], ["O", 0.7799, 0.5256, 0.7498], ["Ti", 0.6688, 0.5715, 0.7722], ["O", 0.0314, 0.5251, 0.9604], ["O", 0.8192, 0.5147, 0.9153], ["Ti", 0.9899, 0.6545, 0.9431], ["O", 0.5318, 0.7419, 0.9062], ["O", 0.0539, 0.4159, 0.9097], ["Ti", 0.4446, 0.6755, 0.7323], ["O", 0.0087, 0.1619, 0.7], ["O", 0.3299, 0.6087, 0.8609], ["O", 0.7716, 0.5807, 0.809], ["Ti", 0.0347, 0.036, 0.9197], ["O", 0.8312, 0.8794, 0.7026], ["Ti", 0.442, 0.5854, 0.8845], ["O", 0.2013, 0.1892, 0.9132], ["O", 0.3169, 0.1788, 0.6523], ["Ti", 0.9723, 0.8261, 0.6739], ["O", 0.3328, 0.8362, 0.6383], ["Ti", 0.4548, 0.9636, 0.7935], ["O", 0.4499, 0.9764, 0.7536], ["Ti", 0.7768, 0.1106, 0.8893], ["O", 0.1816, 0.362, 0.961], ["O", 0.0695, 0.6552, 0.9063], ["O", 0.5601, 0.4025, 0.7085], ["Ti", 0.6746, 0.1592, 0.9422], ["O", 0.6248, 0.3132, 0.6527], ["O", 0.545, 0.3579, 0.764], ["Ti", 0.1335, 0.5421, 0.7737], ["O", 0.6611, 0.3139, 0.9609], ["O", 0.309, 0.3892, 0.7642], ["O", 0.493, 0.4766, 0.6524], ["Ti", 0.9311, 0.4584, 0.8919], ["O", 0.1163, 0.8712, 0.7522], ["O", 0.8301, 0.1764, 0.6536], ["O", 0.3108, 0.6506, 0.7573], ["O", 0.053, 0.8949, 0.903], ["Ti", 0.3073, 0.7934, 0.6766], ["O", 0.5486, 0.0469, 0.6556], ["Ti", 0.4085, 0.3702, 0.7329], ["O", 0.5128, 0.3499, 0.915], ["O", 0.0967, 0.6464, 0.8065], ["O", 0.3396, 0.6781, 0.9562], ["O", 0.5156, 0.9985, 0.9605], ["O", 0.4558, 0.7999, 0.7003], ["O", 0.0248, 0.3927, 0.7028], ["O", 0.3116, 0.6161, 0.655], ["Ti", 0.8188, 0.0107, 0.6751], ["O", 0.7225, 0.0657, 0.7025], ["Ti", 0.7886, 0.896, 0.7403], ["O", 0.0345, 0.5977, 0.7507], ["Ti", 0.4752, 0.3318, 0.6709], ["O", 0.0227, 0.5194, 0.8572], ["O", 0.3979, 0.8024, 0.8142], ["Ti", 0.7165, 0.2592, 0.8261], ["O", 0.7831, 0.264, 0.7462], ["Ti", 0.2108, 0.4819, 0.6813], ["O", 0.1186, 0.8046, 0.9615], ["O", 0.82, 0.7643, 0.7609], ["Ti", 0.1413, 0.1588, 0.6789], ["Ti", 0.928, 0.5615, 0.827], ["O", 0.3076, 0.2689, 0.7004], ["O", 0.8916, 0.0728, 0.7516], ["Ti", 0.1889, 0.4924, 0.937], ["Ti", 0.6281, 0.4734, 0.8362], ["O", 0.6961, 0.8832, 0.6521], ["O", 0.1657, 0.3286, 0.6558], ["O", 0.2198, 0.5108, 0.8093], ["O", 0.9982, 0.0088, 0.9582], ["O", 0.3285, 0.4764, 0.9152], ["O", 0.0532, 0.3626, 0.7609], ["O", 0.7559, 0.426, 0.8541], ["O", 0.5261, 0.4865, 0.96], ["O", 0.8622, 0.3861, 0.8069], ["Ti", 0.6829, 0.3391, 0.7312], ["Ti", 0.5285, 0.9795, 0.7189], ["O", 0.6227, 0.0967, 0.8043], ["O", 0.3344, 0.2024, 0.9628], ["O", 0.3361, 0.9366, 0.7033], ["O", 0.2397, 0.8108, 0.8588], ["Ti", 0.9729, 0.5235, 0.6891], ["Ti", 0.659, 0.4568, 0.9385], ["O", 0.9906, 0.0076, 0.6538], ["O", 0.9834, 0.502, 0.6519], ["O", 0.5658, 0.1654, 0.7088]]}, "structure_after_r2scan": {"lattice_angstrom": [[9.567, 5.524, 0.0], [-9.567, 5.524, 0.0], [0.0, 0.0, 45.79]], "sites_fractional": [["Ga", 0.9946, 0.4986, 0.6114], ["Ga", 0.17, 0.8316, 0.6154], ["Ga", 0.9984, 0.9988, 0.6112], ["Ga", 0.1667, 0.335, 0.6135], ["Ga", 0.3292, 0.6709, 0.6141], ["Ga", 0.329, 0.1664, 0.6115], ["Ga", 0.4969, 0.5004, 0.612], ["Ga", 0.6677, 0.8355, 0.6121], ["Ga", 0.491, 0.9913, 0.6152], ["Ga", 0.6581, 0.3293, 0.6116], ["Ga", 0.8317, 0.6681, 0.6121], ["Ga", 0.8304, 0.1665, 0.612], ["N", 0.1594, 0.6624, 0.5983], ["N", 0.331, 0.0025, 0.5989], ["N", 0.1628, 0.1681, 0.5987], ["N", 0.3308, 0.5013, 0.5992], ["N", 0.502, 0.832, 0.5986], ["N", 0.4956, 0.3334, 0.5977], ["N", 0.6644, 0.667, 0.5989], ["N", 0.8343, 0.0023, 0.5981], ["N", 0.6624, 0.164, 0.599], ["N", 0.8263, 0.4978, 0.5991], ["N", 0.0015, 0.8338, 0.5988], ["N", 0.999, 0.3329, 0.5993], ["Ga", 0.1664, 0.667, 0.5563], ["Ga", 0.3331, 0.9998, 0.5566], ["Ga", 0.1663, 0.1673, 0.556], ["Ga", 0.3328, 0.5006, 0.5566], ["Ga", 0.5, 0.8334, 0.5564], ["Ga", 0.4994, 0.3333, 0.5556], ["Ga", 0.6662, 0.6669, 0.5562], ["Ga", 0.8334, 0.0003, 0.5557], ["Ga", 0.6654, 0.1655, 0.5564], ["Ga", 0.8323, 0.4998, 0.5561], ["Ga", 0.0014, 0.8335, 0.5564], ["Ga", 0.0003, 0.3333, 0.5563], ["N", 0.0, 0.5, 0.542], ["N", 0.1667, 0.8333, 0.542], ["N", 0.0, 0.0, 0.542], ["N", 0.1667, 0.3333, 0.542], ["N", 0.3333, 0.6667, 0.542], ["N", 0.3333, 0.1667, 0.542], ["N", 0.5, 0.5, 0.542], ["N", 0.6667, 0.8333, 0.542], ["N", 0.5, 0.0, 0.542], ["N", 0.6667, 0.3333, 0.542], ["N", 0.8333, 0.6667, 0.542], ["N", 0.8333, 0.1667, 0.542], ["Ga", 0.0, 0.5, 0.4993], ["Ga", 0.1667, 0.8333, 0.4993], ["Ga", 0.0, 0.0, 0.4993], ["Ga", 0.1667, 0.3333, 0.4993], ["Ga", 0.3333, 0.6667, 0.4993], ["Ga", 0.3333, 0.1667, 0.4993], ["Ga", 0.5, 0.5, 0.4993], ["Ga", 0.6667, 0.8333, 0.4993], ["Ga", 0.5, 0.0, 0.4993], ["Ga", 0.6667, 0.3333, 0.4993], ["Ga", 0.8333, 0.6667, 0.4993], ["Ga", 0.8333, 0.1667, 0.4993], ["N", 0.1667, 0.6667, 0.4853], ["N", 0.3333, 1.0, 0.4853], ["N", 0.1667, 0.1667, 0.4853], ["N", 0.3333, 0.5, 0.4853], ["N", 0.5, 0.8333, 0.4853], ["N", 0.5, 0.3333, 0.4853], ["N", 0.6667, 0.6667, 0.4853], ["N", 0.8333, 1.0, 0.4853], ["N", 0.6667, 0.1667, 0.4853], ["N", 0.8333, 0.5, 0.4853], ["N", 0.0, 0.8333, 0.4853], ["N", 1.0, 0.3333, 0.4853], ["Ga", 0.1667, 0.6667, 0.4426], ["Ga", 0.3333, 1.0, 0.4426], ["Ga", 0.1667, 0.1667, 0.4426], ["Ga", 0.3333, 0.5, 0.4426], ["Ga", 0.5, 0.8333, 0.4426], ["Ga", 0.5, 0.3333, 0.4426], ["Ga", 0.6667, 0.6667, 0.4426], ["Ga", 0.8333, 1.0, 0.4426], ["Ga", 0.6667, 0.1667, 0.4426], ["Ga", 0.8333, 0.5, 0.4426], ["Ga", 0.0, 0.8333, 0.4426], ["Ga", 1.0, 0.3333, 0.4426], ["N", 0.0, 0.5, 0.4286], ["N", 0.1667, 0.8333, 0.4286], ["N", 0.0, 0.0, 0.4286], ["N", 0.1667, 0.3333, 0.4286], ["N", 0.3333, 0.6667, 0.4286], ["N", 0.3333, 0.1667, 0.4286], ["N", 0.5, 0.5, 0.4286], ["N", 0.6667, 0.8333, 0.4286], ["N", 0.5, 0.0, 0.4286], ["N", 0.6667, 0.3333, 0.4286], ["N", 0.8333, 0.6667, 0.4286], ["N", 0.8333, 0.1667, 0.4286], ["Ga", 0.0, 0.5, 0.3859], ["Ga", 0.1667, 0.8333, 0.3859], ["Ga", 0.0, 0.0, 0.3859], ["Ga", 0.1667, 0.3333, 0.3859], ["Ga", 0.3333, 0.6667, 0.3859], ["Ga", 0.3333, 0.1667, 0.3859], ["Ga", 0.5, 0.5, 0.3859], ["Ga", 0.6667, 0.8333, 0.3859], ["Ga", 0.5, 0.0, 0.3859], ["Ga", 0.6667, 0.3333, 0.3859], ["Ga", 0.8333, 0.6667, 0.3859], ["Ga", 0.8333, 0.1667, 0.3859], ["N", 0.1667, 0.6667, 0.3719], ["N", 0.3333, 1.0, 0.3719], ["N", 0.1667, 0.1667, 0.3719], ["N", 0.3333, 0.5, 0.3719], ["N", 0.5, 0.8333, 0.3719], ["N", 0.5, 0.3333, 0.3719], ["N", 0.6667, 0.6667, 0.3719], ["N", 0.8333, 1.0, 0.3719], ["N", 0.6667, 0.1667, 0.3719], ["N", 0.8333, 0.5, 0.3719], ["N", 0.0, 0.8333, 0.3719], ["N", 1.0, 0.3333, 0.3719], ["H", 0.3333, 1.0, 0.3496], ["H", 0.1667, 0.1667, 0.3496], ["H", 0.3333, 0.5, 0.3496], ["H", 0.5, 0.8333, 0.3496], ["H", 0.6667, 0.6667, 0.3496], ["H", 0.6667, 0.1667, 0.3496], ["H", 0.8333, 0.5, 0.3496], ["H", 0.0, 0.8333, 0.3496], ["H", 1.0, 0.3333, 0.3496], ["Ga", 0.0055, 0.5016, 0.0007], ["Ga", 0.1651, 0.833, 0.9998], ["Ga", 0.0027, 0.0013, 0.9974], ["Ga", 0.1711, 0.334, 0.001], ["Ga", 0.3369, 0.6695, 0.9987], ["Ga", 0.3356, 0.1692, 0.0006], ["Ga", 0.5057, 0.5005, 0.9995], ["Ga", 0.669, 0.8343, 0.0008], ["Ga", 0.501, 0.9993, 0.0006], ["Ga", 0.6682, 0.3318, 0.0021], ["Ga", 0.8344, 0.6664, 0.0008], ["Ga", 0.8353, 0.1659, 0.0019], ["N", 0.172, 0.6692, 0.0141], ["N", 0.3335, 0.9997, 0.0131], ["N", 0.1667, 0.1663, 0.014], ["N", 0.3392, 0.5037, 0.0133], ["N", 0.5007, 0.833, 0.0142], ["N", 0.5036, 0.3343, 0.015], ["N", 0.6691, 0.6678, 0.0141], ["N", 0.8366, 0.9998, 0.0137], ["N", 0.6672, 0.1654, 0.0151], ["N", 0.8369, 0.4988, 0.0144], ["N", 0.9995, 0.8351, 0.0139], ["N", 0.0035, 0.3341, 0.0139], ["Ga", 0.168, 0.6675, 0.0566], ["Ga", 0.3332, 0.9999, 0.0563], ["Ga", 0.1659, 0.166, 0.0565], ["Ga", 0.3347, 0.5013, 0.0563], ["Ga", 0.4995, 0.8328, 0.0567], ["Ga", 0.5003, 0.3337, 0.0571], ["Ga", 0.6668, 0.6666, 0.0567], ["Ga", 0.8344, 0.9996, 0.0565], ["Ga", 0.6663, 0.1663, 0.0573], ["Ga", 0.834, 0.5, 0.0569], ["Ga", 0.9999, 0.8342, 0.0563], ["Ga", 0.0007, 0.3338, 0.0568], ["N", 0.0, 0.5, 0.0707], ["N", 0.1667, 0.8333, 0.0707], ["N", 0.0, 0.0, 0.0707], ["N", 0.1667, 0.3333, 0.0707], ["N", 0.3333, 0.6667, 0.0707], ["N", 0.3333, 0.1667, 0.0707], ["N", 0.5, 0.5, 0.0707], ["N", 0.6667, 0.8333, 0.0707], ["N", 0.5, 0.0, 0.0707], ["N", 0.6667, 0.3333, 0.0707], ["N", 0.8333, 0.6667, 0.0707], ["N", 0.8333, 0.1667, 0.0707], ["Ga", 0.0, 0.5, 0.1134], ["Ga", 0.1667, 0.8333, 0.1134], ["Ga", 0.0, 0.0, 0.1134], ["Ga", 0.1667, 0.3333, 0.1134], ["Ga", 0.3333, 0.6667, 0.1134], ["Ga", 0.3333, 0.1667, 0.1134], ["Ga", 0.5, 0.5, 0.1134], ["Ga", 0.6667, 0.8333, 0.1134], ["Ga", 0.5, 0.0, 0.1134], ["Ga", 0.6667, 0.3333, 0.1134], ["Ga", 0.8333, 0.6667, 0.1134], ["Ga", 0.8333, 0.1667, 0.1134], ["N", 0.1667, 0.6667, 0.1274], ["N", 0.3333, 1.0, 0.1274], ["N", 0.1667, 0.1667, 0.1274], ["N", 0.3333, 0.5, 0.1274], ["N", 0.5, 0.8333, 0.1274], ["N", 0.5, 0.3333, 0.1274], ["N", 0.6667, 0.6667, 0.1274], ["N", 0.8333, 1.0, 0.1274], ["N", 0.6667, 0.1667, 0.1274], ["N", 0.8333, 0.5, 0.1274], ["N", 0.0, 0.8333, 0.1274], ["N", 1.0, 0.3333, 0.1274], ["Ga", 0.1667, 0.6667, 0.1702], ["Ga", 0.3333, 1.0, 0.1702], ["Ga", 0.1667, 0.1667, 0.1702], ["Ga", 0.3333, 0.5, 0.1702], ["Ga", 0.5, 0.8333, 0.1702], ["Ga", 0.5, 0.3333, 0.1702], ["Ga", 0.6667, 0.6667, 0.1702], ["Ga", 0.8333, 1.0, 0.1702], ["Ga", 0.6667, 0.1667, 0.1702], ["Ga", 0.8333, 0.5, 0.1702], ["Ga", 0.0, 0.8333, 0.1702], ["Ga", 1.0, 0.3333, 0.1702], ["N", 0.0, 0.5, 0.1841], ["N", 0.1667, 0.8333, 0.1841], ["N", 0.0, 0.0, 0.1841], ["N", 0.1667, 0.3333, 0.1841], ["N", 0.3333, 0.6667, 0.1841], ["N", 0.3333, 0.1667, 0.1841], ["N", 0.5, 0.5, 0.1841], ["N", 0.6667, 0.8333, 0.1841], ["N", 0.5, 0.0, 0.1841], ["N", 0.6667, 0.3333, 0.1841], ["N", 0.8333, 0.6667, 0.1841], ["N", 0.8333, 0.1667, 0.1841], ["Ga", 0.0, 0.5, 0.2269], ["Ga", 0.1667, 0.8333, 0.2269], ["Ga", 0.0, 0.0, 0.2269], ["Ga", 0.1667, 0.3333, 0.2269], ["Ga", 0.3333, 0.6667, 0.2269], ["Ga", 0.3333, 0.1667, 0.2269], ["Ga", 0.5, 0.5, 0.2269], ["Ga", 0.6667, 0.8333, 0.2269], ["Ga", 0.5, 0.0, 0.2269], ["Ga", 0.6667, 0.3333, 0.2269], ["Ga", 0.8333, 0.6667, 0.2269], ["Ga", 0.8333, 0.1667, 0.2269], ["N", 0.1667, 0.6667, 0.2409], ["N", 0.3333, 1.0, 0.2409], ["N", 0.1667, 0.1667, 0.2409], ["N", 0.3333, 0.5, 0.2409], ["N", 0.5, 0.8333, 0.2409], ["N", 0.5, 0.3333, 0.2409], ["N", 0.6667, 0.6667, 0.2409], ["N", 0.8333, 1.0, 0.2409], ["N", 0.6667, 0.1667, 0.2409], ["N", 0.8333, 0.5, 0.2409], ["N", 0.0, 0.8333, 0.2409], ["N", 1.0, 0.3333, 0.2409], ["H", 0.3333, 1.0, 0.2631], ["H", 0.1667, 0.1667, 0.2631], ["H", 0.3333, 0.5, 0.2631], ["H", 0.5, 0.8333, 0.2631], ["H", 0.6667, 0.6667, 0.2631], ["H", 0.6667, 0.1667, 0.2631], ["H", 0.8333, 0.5, 0.2631], ["H", 0.0, 0.8333, 0.2631], ["H", 1.0, 0.3333, 0.2631], ["O", 0.1176, 0.8191, 0.6561], ["O", 0.3449, 0.0295, 0.8014], ["Ti", 0.6808, 0.1842, 0.6732], ["O", 0.5597, 0.5323, 0.8649], ["Ti", 0.5259, 0.8348, 0.9385], ["O", 0.3239, 0.1581, 0.7501], ["O", 0.3445, 0.5044, 0.7083], ["Ti", 0.3322, 0.4265, 0.8013], ["O", 0.8368, 0.6995, 0.6516], ["O", 0.6288, 0.0086, 0.9135], ["Ti", 0.3571, 0.3184, 0.9348], ["O", 0.5486, 0.578, 0.7452], ["O", 0.1253, 0.9911, 0.6999], ["O", 0.2919, 0.2522, 0.8131], ["Ti", 0.0881, 0.785, 0.8768], ["O", 0.5268, 0.5167, 0.8046], ["O", 0.5528, 0.2861, 0.8204], ["O", 0.7882, 0.3836, 0.6973], ["O", 0.9138, 0.0655, 0.8984], ["Ti", 0.251, 0.6699, 0.8346], ["Ti", 0.9589, 0.6931, 0.7436], ["O", 0.7678, 0.1583, 0.8531], ["O", 0.8172, 0.1676, 0.962], ["O", 0.7979, 0.2636, 0.9079], ["Ti", 0.3979, 0.2055, 0.7912], ["O", 0.6079, 0.8465, 0.742], ["Ti", 0.2419, 0.9942, 0.7277], ["O", 0.6487, 0.8281, 0.9607], ["O", 0.9533, 0.6823, 0.7039], ["Ti", 0.9392, 0.235, 0.7331], ["O", 0.9491, 0.7025, 0.852], ["O", 0.8264, 0.6291, 0.9611], ["O", 0.1701, 0.6319, 0.6946], ["O", 0.7822, 0.5157, 0.7493], ["Ti", 0.6691, 0.5597, 0.7719], ["O", 0.036, 0.5247, 0.9603], ["O", 0.8239, 0.5114, 0.9152], ["Ti", 0.9948, 0.6534, 0.9432], ["O", 0.5355, 0.7486, 0.9052], ["O", 0.0691, 0.4216, 0.9097], ["Ti", 0.4454, 0.6647, 0.7317], ["O", 0.0081, 0.1552, 0.6991], ["O", 0.3349, 0.6015, 0.8601], ["O", 0.7725, 0.5704, 0.8088], ["Ti", 0.0451, 0.0413, 0.9192], ["O", 0.8353, 0.872, 0.7018], ["Ti", 0.4511, 0.5888, 0.8844], ["O", 0.2089, 0.1975, 0.9125], ["O", 0.3166, 0.1752, 0.6519], ["Ti", 0.971, 0.8182, 0.6742], ["O", 0.3341, 0.8324, 0.6382], ["Ti", 0.4541, 0.9543, 0.7935], ["O", 0.4532, 0.9645, 0.7538], ["Ti", 0.7824, 0.1074, 0.8891], ["O", 0.1935, 0.3613, 0.9608], ["O", 0.0734, 0.6572, 0.9061], ["O", 0.5598, 0.3913, 0.7085], ["Ti", 0.6815, 0.1603, 0.9422], ["O", 0.6229, 0.3066, 0.6524], ["O", 0.5485, 0.3482, 0.7638], ["Ti", 0.1356, 0.5314, 0.7732], ["O", 0.666, 0.3139, 0.9604], ["O", 0.3132, 0.3854, 0.7641], ["O", 0.4943, 0.472, 0.6521], ["Ti", 0.9405, 0.4572, 0.8928], ["O", 0.1188, 0.8633, 0.7513], ["O", 0.8298, 0.1696, 0.6532], ["O", 0.311, 0.6414, 0.7564], ["O", 0.0644, 0.9046, 0.9009], ["Ti", 0.3039, 0.7878, 0.6761], ["O", 0.549, 0.0432, 0.6549], ["Ti", 0.4109, 0.3595, 0.7331], ["O", 0.5193, 0.3545, 0.9146], ["O", 0.0955, 0.6359, 0.8063], ["O", 0.3455, 0.6794, 0.9564], ["O", 0.5217, 0.9988, 0.9602], ["O", 0.4521, 0.7906, 0.6999], ["O", 0.0247, 0.3843, 0.7019], ["O", 0.3051, 0.6085, 0.6541], ["Ti", 0.8208, 0.0052, 0.6744], ["O", 0.7207, 0.0546, 0.7014], ["Ti", 0.7916, 0.8848, 0.7397], ["O", 0.0367, 0.5874, 0.75], ["Ti", 0.4762, 0.327, 0.6705], ["O", 0.0236, 0.5065, 0.8572], ["O", 0.3974, 0.7895, 0.8129], ["Ti", 0.7146, 0.2508, 0.8264], ["O", 0.7888, 0.2551, 0.7446], ["Ti", 0.2093, 0.4753, 0.6811], ["O", 0.124, 0.8057, 0.9608], ["O", 0.8212, 0.7522, 0.7602], ["Ti", 0.1442, 0.1531, 0.6785], ["Ti", 0.9287, 0.5509, 0.8271], ["O", 0.3066, 0.2628, 0.7003], ["O", 0.8937, 0.0618, 0.7505], ["Ti", 0.2024, 0.4953, 0.9374], ["Ti", 0.6304, 0.4675, 0.8363], ["O", 0.6972, 0.8775, 0.6516], ["O", 0.1667, 0.3233, 0.6553], ["O", 0.2181, 0.5004, 0.8089], ["O", 0.0056, 0.0102, 0.9575], ["O", 0.3394, 0.4808, 0.9154], ["O", 0.0597, 0.3541, 0.7597], ["O", 0.7554, 0.4163, 0.8537], ["O", 0.5277, 0.4842, 0.96], ["O", 0.8603, 0.3758, 0.8067], ["Ti", 0.6857, 0.3298, 0.7313], ["Ti", 0.5309, 0.9684, 0.7189], ["O", 0.6208, 0.0919, 0.8034], ["O", 0.3416, 0.1962, 0.9617], ["O", 0.3377, 0.9318, 0.703], ["O", 0.2387, 0.8027, 0.8573], ["Ti", 0.9718, 0.5163, 0.6891], ["Ti", 0.6647, 0.4585, 0.9384], ["O", 0.9924, 0.0024, 0.6532], ["O", 0.9806, 0.4973, 0.6516], ["O", 0.5672, 0.1557, 0.709]]}, "definitions": "The barrier for holes is the channel's valence edge less the insulator's, and that for electrons is the insulator's conduction edge less the channel's. By our own rule, the glass's valence edge passes over one filled level for every 20 anions, which in oxides usually puts it 0.2 to 0.7 eV under the highest, and with nitrogen can put it further. Its conduction edge passes over up to as many empty levels that are spread over fewer than ten atoms.", "notes_on_the_results": {"known_limit": "Against 12 measured cases on GaN and SiC, ten of this method's conduction edges were within about 0.8 eV, as often high as low. MgO's was about 3 eV too low, and that of an oxide of Al and Ti 1.5 eV too high. So a change in the barrier for electrons between insulators was no better than predicting none. "}, "run_times": ["r²SCAN and HSE06 on the channel's crystal (4 atoms): 11 s on 16 vCPUs (Intel Xeon).", "melt, quench and vibrations of the glass with PET-MAD, 6 runs (105 atoms): 1,273 to 3,228 s each on 4 vCPUs (AMD EPYC, Intel Xeon).", "r²SCAN relaxation of the glass in the DFT code, 6 runs (105 atoms): 143 to 1,404 s each on 16 vCPUs (AMD EPYC, Intel Xeon).", "levels of the glass in the DFT code, once with HSE06 and twice with dielectric-dependent PBE0, 6 runs (105 atoms): 282 to 732 s each on 16 vCPUs (AMD EPYC).", "melt and quench of the insulator on the channel with PET-MAD, 10 runs (285 atoms): 638 to 1,809 s each on 16 vCPUs (AMD EPYC, Intel Xeon).", "r²SCAN relaxation of the stack in the DFT code, 10 runs (375 atoms): 425 to 1,626 s each on 16 vCPUs (AMD EPYC, Intel Xeon)."]}